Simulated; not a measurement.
{"formula": "NaAlP2S6", "space_group": "Fdd2", "property": "refractive index and optical absorption", "method": {"name": "r²SCAN by independent particles, moved to HSE06's gap, without excitons, local fields, phonons or spin–orbit coupling", "program": "dft", "known_error": "In our tests on 54 crystals with direct gaps over 1.2 eV, it missed the refractive index measured below the gap by 3% on average, while Abbe numbers were about a quarter too high, and absorption near the edge was often only half the measured."}, "notes": ["Local fields, which are strong in a molecule or a molecular ion, would lower the index most along its bonds, and can halve the birefringence.", "The onsets share the error of HSE06's gap. In our tests on 150 semiconductors to which it gave 1 to 4 eV, HSE06 missed the measured gap by 0.3 eV on average, and was up to about 1 eV too narrow in ionic ones.", "The remaining notes are on the crystal's structure and ground state.", "The gap in r²SCAN is typically 20 to 30% too narrow, by our tests."], "values": {"refractive_index_at_long_wavelengths": 2.16, "electronic_permittivity": 4.66, "refractive_index_at_589_nm": 2.24, "refractive_index_at_589_nm_by_polarisation": {"along a": 2.14, "along b": 2.22, "along c": 2.36}, "birefringence_at_long_wavelengths": 0.188, "birefringence_at_589_nm": 0.217, "abbe_number": 20, "onset_of_direct_absorption_at_1_per_μm_eV": 4.2, "onset_above_band_gap_eV": 0.49, "onset_of_direct_absorption_at_10_per_μm_eV": 4.63, "direct_absorption_at_589_nm_per_μm": 0, "efficiency_of_an_ideal_solar_cell_0.5_μm_thick_by_direct_absorption_percent": 0.0}, "structure": {"cell": {"a": 8.198, "b": 11.026, "c": 20.862}, "sites": [["Na", "8a", 0, 0, 0], ["Al", "8a", 0, 0, 0.3361], ["P", "16b", 0.1102, 0.4409, 0.6758], ["S", "16b", 0.0038, 0.2786, 0.8487], ["S", "16b", 0.03, 0.2392, 0.5099], ["S", "16b", 0.034, 0.267, 0.668]], "relaxed_in": "r²SCAN", "starting_structure": "a calculated one from the Materials Project"}, "ground_state": {"method": "r²SCAN", "program": "dft", "energy_above_hull_meV_per_atom": 0, "magnetic_order": "none"}, "notes_on_the_results": {"notes": ["Every transition is moved up by 0.67 eV, which makes the least direct gap 3.76 eV, as in HSE06. The band gap in HSE06 is 3.71 eV, and without phonons nothing is absorbed between the two.", "The transition across r²SCAN's least direct gap, at Γ, is weak: its Kane energy 2|p|²/m is 0.01 eV, as a mean over polarisations (0.00 along a, 0.00 along b and 0.04 along c). The first transition at that point whose mean Kane energy is 1 eV or more lies 1.26 eV higher.", "Direct absorption that is under 1 per μm, but can still matter in a thick piece, begins at the least direct gap of 3.76 eV.", "Some polarisation reaches 1 per μm at 4.11 eV, and at 4.49 eV all of them do, a spread of 0.38 eV. By axis, it is first reached at 4.49 eV along a, 4.33 eV along b and 4.11 eV along c.", "Up to 11 eV, the mean ε₂, smoothed, has peaks of 6.7 at 6.5 eV and 8.2 at 8.9 eV."]}, "run_times": {"this_property": ["HSE06 single point with band energies (20 atoms, 15 k-points, bands at 5 k-points): 40 s on 16 vCPUs (AMD EPYC).", "r²SCAN single point with independent-particle optics, 2 runs (20 atoms, 48 k-points): 29 s (1 k-point for the optics, 39 empty bands) and 7.0 min (87 empty bands) on 4 vCPUs (AMD EPYC).", "Together these used 41 vCPU-minutes."]}}